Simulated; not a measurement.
{"material": "amorphous Al₀.₉P₀.₁O₁.₆ on 4H-SiC", "family": "amorphous insulators on GaN and silicon carbide", "design": {"channel": "4H-SiC", "host": "Al", "guest": "P", "share": 0.1, "nitrogen": 0}, "what": "one cell of amorphous Al₀.₉P₀.₁O₁.₆", "formula": "Al43O77P5", "method": "Quenched from the melt with the learned potential PET-MAD, which also gave the vibrations, and relaxed with its cell in r²SCAN (our DFT code). The gap with vibrations is from one snapshot, so its difference from the gap at rest is noisy. A gap is at Γ. It passes over one filled level for every 20 anions, and up to as many empty ones that are spread over fewer than ten atoms. Our DFT code is version 0.2.0, and VASP is version 6.6.1, in our patched build r10. PET-MAD gives forces in two ways, as the gradient of its energy and by a quicker direct prediction, which needn't agree with it. This cell was quenched with the gradient, and the glasses in the method's own check against measurements with the direct forces. The optical permittivity is from r²SCAN in VASP.", "check_against_measurements": {"summary": "Barriers for holes were compared with 18 photoemission values from three groups, mostly of simple oxides on GaN. A change of insulator within one group's values was 0.63 eV off, against 1.03 eV for predicting no change, but among the metal oxides alone it was hardly better than predicting no change. Barriers for electrons failed the same check (1.6 eV off, no better than no change), and oxynitrides, the interface's own dipole and the other properties are unchecked.", "properties": {"barrier for holes": {"bar": "missed, with an error in a change of 0.63 eV, where 0.5 was allowed and predicting no change gives 1.03", "least_change_taken_as_resolved": "0.65 eV"}}, "failed": {"barrier for electrons": "an error in a change of 1.63 eV, against a bar of 0.50 and 1.60 for predicting no change"}}, "known_limit": "Against 12 measured cases on GaN and SiC, ten of this method's conduction edges were within about 0.8 eV, as often high as low. MgO's was about 3 eV too low, and that of an oxide of Al and Ti 1.5 eV too high. So a change in the barrier for electrons between insulators was no better than predicting none.", "caveats": ["By our own rule, a cell is partly crystallised if its cations' strongest Bragg peak is over half a perfect crystal's. Glassy ones have 0.15 to 0.4 of it, and some lie between.", "The hybrid's gaps of these glasses can miss those of real films by about 2 eV either way. Silica's is 9.9 eV against a measured 8.9 (Afanas'ev and Stesmans, 2000), and MgO's barriers on GaN are 2.3 eV for holes and 0.1 for electrons, against a measured 1.2 and 2.8 (Supardan and colleagues, 2019)."], "quench_ps": 13.8, "partly_crystallised": false, "density_g_cm3": 2.669, "optical_permittivity_zz": 2.475, "gap_ev": {"r2scan": 4.457, "hse06": 5.557, "dielectric_dependent_pbe0": 7.867, "dielectric_dependent_pbe0_with_vibrations": 7.486}, "cations": {"Al": {"anions_around": 4.302, "median_bond_angstrom": 1.792}, "P": {"anions_around": 4.0, "median_bond_angstrom": 1.535}}, "largest_force_left_ev_angstrom": 0.026, "structure_from_learned_potential": {"lattice_angstrom": [[11.712, 0.0, 0.0], [0.0, 11.712, 0.0], [0.0, 0.0, 11.712]], "sites_fractional": [["O", 0.2503, 0.2586, 0.4351], ["O", 0.1602, 0.6524, 0.3614], ["O", 0.9428, 0.3565, 0.1963], ["O", 0.3319, 0.0394, 0.816], ["Al", 0.2959, 0.4821, 0.7967], ["O", 0.5663, 0.5979, 0.7099], ["Al", 0.8764, 0.1765, 0.8835], ["O", 0.1291, 0.1148, 0.9184], ["Al", 0.5897, 0.2387, 0.9122], ["O", 0.3361, 0.4667, 0.3763], ["O", 0.4466, 0.6157, 0.4999], ["O", 0.1059, 0.6391, 0.0879], ["Al", 0.1201, 0.7885, 0.4455], ["O", 0.9184, 0.9481, 0.2951], ["Al", 0.3745, 0.7995, 0.0565], ["O", 0.0406, 0.8747, 0.9421], ["Al", 0.4677, 0.3179, 0.6464], ["Al", 0.8921, 0.7701, 0.596], ["Al", 0.894, 0.5574, 0.7818], ["Al", 0.0895, 0.3571, 0.1652], ["Al", 0.0727, 0.161, 0.7768], ["O", 0.8231, 0.6615, 0.6783], ["Al", 0.0904, 0.3911, 0.6405], ["Al", 0.1383, 0.2103, 0.3584], ["O", 0.1759, 0.8218, 0.7415], ["Al", 0.3041, 0.7539, 0.7932], ["Al", 0.0345, 0.8152, 0.8106], ["O", 0.8185, 0.8419, 0.4844], ["Al", 0.9025, 0.2062, 0.6201], ["O", 0.3554, 0.9377, 0.0292], ["O", 0.291, 0.7148, 0.1521], ["Al", 0.4482, 0.2178, 0.1346], ["O", 0.5786, 0.3378, 0.7715], ["O", 0.322, 0.0137, 0.6066], ["O", 0.4884, 0.2977, 0.5041], ["O", 0.015, 0.7025, 0.5312], ["Al", 0.8346, 0.8313, 0.3332], ["Al", 0.5267, 0.8867, 0.6673], ["O", 0.3856, 0.4397, 0.6643], ["O", 0.4269, 0.8143, 0.7422], ["O", 0.598, 0.538, 0.9805], ["O", 0.6888, 0.8218, 0.3181], ["Al", 0.1584, 0.7114, 0.2188], ["Al", 0.032, 0.0119, 0.9857], ["O", 0.3985, 0.0272, 0.3674], ["O", 0.9355, 0.867, 0.7047], ["O", 0.4021, 0.3126, 0.2444], ["O", 0.3065, 0.6195, 0.7246], ["O", 0.7945, 0.3468, 0.3533], ["O", 0.865, 0.546, 0.4489], ["O", 0.3288, 0.1679, 0.0522], ["Al", 0.387, 0.0573, 0.9576], ["Al", 0.6266, 0.687, 0.9968], ["O", 0.7492, 0.4833, 0.8008], ["O", 0.5134, 0.0358, 0.6937], ["O", 0.8753, 0.6135, 0.0633], ["O", 0.5022, 0.8717, 0.5169], ["O", 0.1095, 0.0387, 0.693], ["O", 0.5039, 0.9066, 0.2326], ["P", 0.5169, 0.0177, 0.3029], ["O", 0.0054, 0.2919, 0.3883], ["Al", 0.3826, 0.3172, 0.406], ["Al", 0.1924, 0.5091, 0.3898], ["P", 0.5536, 0.6184, 0.424], ["O", 0.9133, 0.109, 0.7428], ["Al", 0.9744, 0.9943, 0.6329], ["O", 0.9802, 0.6791, 0.8441], ["O", 0.6154, 0.0138, 0.3866], ["Al", 0.5887, 0.5031, 0.8262], ["O", 0.7403, 0.2446, 0.8775], ["O", 0.3613, 0.5046, 0.0987], ["O", 0.1772, 0.3852, 0.7626], ["O", 0.9915, 0.2742, 0.8499], ["O", 0.7923, 0.2974, 0.6327], ["O", 0.7098, 0.7192, 0.1253], ["O", 0.1178, 0.8393, 0.2896], ["P", 0.8136, 0.6465, 0.1705], ["O", 0.1723, 0.4579, 0.2409], ["Al", 0.6539, 0.846, 0.4748], ["Al", 0.175, 0.1707, 0.0621], ["Al", 0.326, 0.4406, 0.2277], ["Al", 0.7349, 0.3411, 0.7565], ["O", 0.5254, 0.3152, 0.0351], ["O", 0.643, 0.6907, 0.485], ["O", 0.6648, 0.8368, 0.6494], ["Al", 0.9999, 0.6155, 0.9806], ["Al", 0.9805, 0.5555, 0.5322], ["O", 0.3142, 0.717, 0.9397], ["Al", 0.4293, 0.5833, 0.6429], ["O", 0.1559, 0.2304, 0.2102], ["O", 0.5156, 0.7498, 0.0767], ["Al", 0.582, 0.7778, 0.2188], ["O", 0.9007, 0.0851, 0.5283], ["O", 0.9758, 0.4896, 0.6703], ["O", 0.4317, 0.4712, 0.8719], ["Al", 0.0875, 0.3925, 0.8961], ["Al", 0.3728, 0.9314, 0.4784], ["O", 0.5205, 0.6666, 0.3062], ["Al", 0.6832, 0.7051, 0.7217], ["O", 0.1281, 0.3228, 0.0263], ["O", 0.9019, 0.0804, 0.9869], ["P", 0.3902, 0.0765, 0.707], ["O", 0.5226, 0.1182, 0.2175], ["O", 0.8713, 0.1679, 0.2841], ["P", 0.901, 0.2932, 0.3046], ["O", 0.1127, 0.4732, 0.5107], ["Al", 0.7561, 0.4892, 0.3742], ["O", 0.762, 0.5469, 0.2335], ["O", 0.8906, 0.7203, 0.2472], ["O", 0.3835, 0.2052, 0.699], ["Al", 0.252, 0.6091, 0.0297], ["O", 0.0469, 0.2496, 0.6338], ["O", 0.0794, 0.0733, 0.3603], ["Al", 0.1864, 0.9246, 0.6245], ["Al", 0.9272, 0.0702, 0.383], ["O", 0.9701, 0.486, 0.908], ["O", 0.6787, 0.7231, 0.8678], ["O", 0.2552, 0.8417, 0.502], ["Al", 0.0667, 0.9724, 0.2479], ["O", 0.0611, 0.9116, 0.5292], ["O", 0.1037, 0.0339, 0.1186], ["O", 0.203, 0.5136, 0.9218], ["O", 0.522, 0.1143, 0.9355], ["O", 0.6089, 0.4999, 0.4089], ["Al", 0.4746, 0.4572, 0.0132]]}, "structure_after_r2scan": {"lattice_angstrom": [[11.327, -0.118, 0.067], [-0.118, 12.213, 0.075], [0.067, 0.075, 11.457]], "sites_fractional": [["O", 0.2464, 0.2542, 0.4407], ["O", 0.1717, 0.6555, 0.3629], ["O", 0.9311, 0.3477, 0.1997], ["O", 0.3295, 0.0405, 0.8132], ["Al", 0.2837, 0.4928, 0.8055], ["O", 0.5652, 0.5955, 0.7064], ["Al", 0.8603, 0.1646, 0.8825], ["O", 0.1198, 0.1161, 0.9187], ["Al", 0.5802, 0.2485, 0.908], ["O", 0.3331, 0.4617, 0.3774], ["O", 0.438, 0.6161, 0.4939], ["O", 0.1179, 0.6467, 0.0997], ["Al", 0.129, 0.7839, 0.4508], ["O", 0.9154, 0.9482, 0.2883], ["Al", 0.3854, 0.8119, 0.0523], ["O", 0.0366, 0.8779, 0.9505], ["Al", 0.4612, 0.3242, 0.6487], ["Al", 0.9117, 0.7706, 0.5999], ["Al", 0.8952, 0.5588, 0.7874], ["Al", 0.0817, 0.3544, 0.1684], ["Al", 0.0669, 0.1549, 0.7736], ["O", 0.8336, 0.6585, 0.674], ["Al", 0.0855, 0.3882, 0.6417], ["Al", 0.1285, 0.2076, 0.3662], ["O", 0.1776, 0.8251, 0.7462], ["Al", 0.307, 0.7537, 0.7899], ["Al", 0.0334, 0.8122, 0.8221], ["O", 0.8308, 0.8296, 0.4848], ["Al", 0.8991, 0.1983, 0.613], ["O", 0.3536, 0.9426, 0.0282], ["O", 0.3074, 0.7289, 0.1568], ["Al", 0.4419, 0.2223, 0.1298], ["O", 0.5734, 0.3453, 0.7717], ["O", 0.3293, 0.0159, 0.6013], ["O", 0.4909, 0.3099, 0.5043], ["O", 0.0279, 0.6932, 0.5373], ["Al", 0.8436, 0.8271, 0.3302], ["Al", 0.5368, 0.891, 0.6675], ["O", 0.3751, 0.4406, 0.6662], ["O", 0.4312, 0.8185, 0.739], ["O", 0.6001, 0.5412, 0.9835], ["O", 0.6922, 0.8249, 0.323], ["Al", 0.1686, 0.7217, 0.2227], ["Al", 0.0229, 0.0101, 0.9892], ["O", 0.4048, 0.0236, 0.3561], ["O", 0.9315, 0.8644, 0.7164], ["O", 0.3964, 0.3133, 0.2417], ["O", 0.3037, 0.6221, 0.7246], ["O", 0.7756, 0.3431, 0.3551], ["O", 0.8643, 0.5359, 0.4484], ["O", 0.3193, 0.1689, 0.0511], ["Al", 0.3803, 0.062, 0.9589], ["Al", 0.6365, 0.684, 0.9971], ["O", 0.7488, 0.4811, 0.7976], ["O", 0.5237, 0.0337, 0.695], ["O", 0.8969, 0.6186, 0.0594], ["O", 0.5185, 0.8811, 0.5118], ["O", 0.1071, 0.0377, 0.6882], ["O", 0.5181, 0.9147, 0.2175], ["P", 0.5269, 0.0241, 0.2856], ["O", 0.9878, 0.2802, 0.399], ["Al", 0.3791, 0.3192, 0.4074], ["Al", 0.1901, 0.5148, 0.3892], ["P", 0.5503, 0.6203, 0.417], ["O", 0.9061, 0.1028, 0.741], ["Al", 0.9665, 0.9884, 0.6361], ["O", 0.9958, 0.6723, 0.8446], ["O", 0.6316, 0.0355, 0.3618], ["Al", 0.5893, 0.5056, 0.8262], ["O", 0.7339, 0.2468, 0.8754], ["O", 0.3632, 0.5137, 0.1063], ["O", 0.1673, 0.3921, 0.7741], ["O", 0.9761, 0.263, 0.8496], ["O", 0.7923, 0.2907, 0.6303], ["O", 0.7216, 0.7141, 0.127], ["O", 0.1223, 0.8419, 0.296], ["P", 0.8295, 0.6441, 0.1678], ["O", 0.1631, 0.455, 0.2428], ["Al", 0.6656, 0.8272, 0.4825], ["Al", 0.1633, 0.172, 0.0653], ["Al", 0.3204, 0.4364, 0.2279], ["Al", 0.738, 0.3439, 0.7538], ["O", 0.5184, 0.3222, 0.0317], ["O", 0.6437, 0.6823, 0.4878], ["O", 0.6725, 0.8287, 0.6497], ["Al", 0.0337, 0.5992, 0.976], ["Al", 0.9759, 0.5546, 0.5397], ["O", 0.325, 0.7243, 0.9396], ["Al", 0.4244, 0.5772, 0.6392], ["O", 0.1446, 0.2318, 0.2143], ["O", 0.5292, 0.761, 0.0682], ["Al", 0.5894, 0.7868, 0.2146], ["O", 0.8927, 0.0759, 0.5277], ["O", 0.9706, 0.4831, 0.676], ["O", 0.4249, 0.4776, 0.8762], ["Al", 0.0627, 0.3749, 0.8959], ["Al", 0.3838, 0.9355, 0.4739], ["O", 0.5216, 0.6771, 0.3014], ["Al", 0.6874, 0.6979, 0.715], ["O", 0.1221, 0.3218, 0.0257], ["O", 0.8869, 0.0709, 0.9869], ["P", 0.3975, 0.0761, 0.7045], ["O", 0.5185, 0.1192, 0.1957], ["O", 0.851, 0.1668, 0.2855], ["P", 0.8836, 0.2862, 0.3097], ["O", 0.1093, 0.4719, 0.5116], ["Al", 0.7539, 0.4845, 0.3679], ["O", 0.7766, 0.5431, 0.2272], ["O", 0.9012, 0.7168, 0.2521], ["O", 0.3934, 0.1998, 0.695], ["Al", 0.2657, 0.623, 0.0397], ["O", 0.048, 0.2474, 0.6365], ["O", 0.0713, 0.0733, 0.3647], ["Al", 0.1884, 0.9259, 0.6272], ["Al", 0.9096, 0.0659, 0.376], ["O", 0.9648, 0.4808, 0.9115], ["O", 0.6929, 0.7097, 0.8634], ["O", 0.2625, 0.8471, 0.5046], ["Al", 0.0713, 0.9718, 0.2555], ["O", 0.0556, 0.8979, 0.5362], ["O", 0.0986, 0.0377, 0.1226], ["O", 0.1925, 0.5397, 0.9316], ["O", 0.5153, 0.1263, 0.9326], ["O", 0.6016, 0.5069, 0.3951], ["Al", 0.4744, 0.4608, 0.0179]]}, "run_times": ["r²SCAN and HSE06 on the channel's crystal in our DFT code (8 atoms): 8 s on 16 vCPUs (Intel Xeon).", "melt and quench of the insulator on the channel with PET-MAD, 10 runs (294 atoms): 585 to 1,849 s each on 16 vCPUs (AMD EPYC, Intel Xeon).", "r²SCAN relaxation of the stack in our DFT code, 10 runs (390 atoms): 152 to 648 s each on 16 vCPUs (Intel Xeon).", "melt, quench and vibrations of the glass with PET-MAD, on its energy's gradient, 6 runs (125 atoms): 3,792 to 4,442 s each on 4 vCPUs (AMD EPYC).", "r²SCAN relaxation of the glass in our DFT code, 6 runs (125 atoms): 90 to 235 s each on 16 vCPUs (AMD EPYC, Intel Xeon).", "levels of the glass in our DFT code, once with HSE06 and twice with dielectric-dependent PBE0, 6 runs (125 atoms): 140 to 369 s each on 16 vCPUs (AMD EPYC, Intel Xeon)."]}